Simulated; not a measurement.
{"formula": "Cu2MoSe4", "space_group": "P-42m", "property": "point defect", "of": {"defect": "Nb on Mo's site"}, "method": {"name": "DD-RSH-CAM supercell at one k-point, with the atoms held where r²SCAN+rVV10 left them after a search in PBEsol, and corrected for its size", "program": "VASP 6.6.1, with our DFT code for the band gap and the permittivities, and pydefect 0.10.1 for the correction", "known_error": "Four deep acceptors' levels were 0.4 to 1.2 eV deeper than measured."}, "notes": ["Charges from +1 to −1 were calculated, in a supercell of 56 atoms whose images lie 11.0 Å apart. There, at one mean-value k-point, away from Γ, VASP relaxed nine defect structures with PBEsol, and then, with r²SCAN+rVV10, the best at each charge that the defect held. A relaxation stops, often at its first step in the second functional, once it is predicted to gain under 4 meV more in the first or 8 meV in the second, and that gain is counted. One that runs out of steps may have up to 50 meV left. The size correction (after Kumagai and Oba) uses a static permittivity of 6.4 to 8.6 by axis.", "Where Nb has a partly filled d or f shell, its levels are less sure, since its structures and spins come from semilocal functionals, and a hybrid too can misplace such a shell.", "Each charge's spin was chosen at a k-point that splits degenerate levels, and in PBEsol unless another came close there, so a higher one may be the true one. Only the nearest neighbours are listed, so longer bonds may be left out.", "The remaining notes are on the crystal's structure and ground state.", "r²SCAN+rVV10 puts Cu's and Ag's filled d levels too high, so such a compound's gap is typically 0.6 to 1.1 eV too narrow, and can close."], "caution": "Some of these results are doubtful; see the notes after them.", "structure": {"cell": {"a": 5.497, "c": 5.48}, "sites": [["Cu", "2e", 0.5, 0, 0], ["Mo", "1a", 0, 0, 0], ["Se", "4n", 0.2441, 0.2441, 0.2566]], "relaxed_in": "r²SCAN+rVV10", "starting_structure": "a calculated one from the Alexandria database"}, "values": {"host_band_gap_eV": 1.62, "stable_charges": [0, -1], "further_charges_may_be_stable": true, "transition_levels": [{"charges": "0/-1", "above_valence_band_eV": null, "below_conduction_band_eV": null}]}, "ground_state": {"method": "r²SCAN+rVV10", "program": "our DFT code", "energy_above_hull_meV_per_atom": 45, "magnetic_order": "none"}, "notes_on_the_results": {"notes": ["VASP then ran DD-RSH-CAM on three of the defect's structures and on the perfect cell, with the atoms held. Those are the states that were stable in r²SCAN or might become so, with any other spin that lay lowest in PBEsol but that neither of the two could hold, and the hybrid hasn't tested any other charge. The valence-band top is the perfect cell's highest level, moved by r²SCAN's step from its k-point to the true top, and the gap of 1.6 eV is DD-RSH-CAM's by our DFT code. DD-RSH-CAM's share of exact exchange falls from 100% at short range to 14% at long range, which is the inverse of the crystal's electronic permittivity, and is half way between at 0.4 Å. Where a band edge is made of d levels whose shell isn't full, DD-RSH-CAM's gap can be far too wide: by 1 to 3 eV in the monoxides from MnO to NiO (Liu et al., 2020, J. Phys.: Condens. Matter 32, 015502). In our tests it is 0.7 eV too wide in TiO₂, whose shell is empty, and in LiCoO₂, whose cobalt has no moment, it is 6.5 eV where HSE06 gives 4.2. In our tests DD-RSH-CAM gives Cu₂O its measured gap, but makes those of CuCl, CuBr and CuI 0.5 to 0.8 eV too wide.", "A carrier that is widely spread in r²SCAN isn't shown to be localised in the hybrid. In so small a cell its exchange with itself and the size correction then make its level too deep, so that isn't settled. In our tests such acceptors came out 0.15 to 0.35 eV deeper than measured.", "A charge of +1 isn't counted, since its last carriers may belong to the host, and stay near the defect only in so small a cell. But it may be a real state of the defect.", "As the Fermi level rises through the gap, the defect's charge seems to go from +1 to 0, then −1. (+1/0) isn't settled, and came out 0.01 eV above the valence-band top and 1.60 eV below the conduction-band bottom. (0/−1) isn't settled, and came out 0.46 eV above the valence-band top and 1.16 eV below the conduction-band bottom.", "Counting from the valence-band top, the study from r²SCAN+rVV10's energies, in HSE06's gap of 1.4 eV, has (0/−1) at 0.13 eV. That puts (0/−1) 1.22 eV below HSE06's conduction-band bottom.", "At a charge of −1, it has 4 Se at 2.44 Å and 4 Cu at 2.78 Å, where Mo had 4 Se at 2.36 Å and 4 Cu at 2.75 Å. At a charge of 0, with one unpaired electron and 37% of the atoms' spin on two Se and one Nb, it has 4 Se at 2.43 Å and 4 Cu at 2.78 Å, where Mo had 4 Se at 2.36 Å and 4 Cu at 2.75 Å. At a charge of +1, with two unpaired electrons, it has 4 Se at 2.43 Å and 4 Cu at 2.78 Å, where Mo had 4 Se at 2.36 Å and 4 Cu at 2.75 Å.", "The remaining notes are on the crystal's structure and ground state.", "Another structure of this formula, one built by analogy with a form of Cu₂WSe₄, in space group I-42m, lies 8 meV per atom below the crystal."]}, "run_times": {"this_property": ["Our DFT code, r²SCAN DFPT permittivity and Born charges with their ground state (7 atoms, 128 k-points, further k-points of its own for the field's response): 18 s on 16 vCPUs (AMD EPYC).", "Our DFT code, RPA@r²SCAN dielectric matrix at one q-point with its ground state (7 atoms, 2 k-points, 691 empty bands, 150 eV screening cutoff): 20 s on 16 vCPUs (Intel Xeon).", "Our DFT code, DD-RSH-CAM single point (7 atoms, 5×5×5 k-mesh): 68 s on 16 vCPUs (Intel Xeon).", "Our DFT code, DD-RSH-CAM's screened stand-in single point with band energies (7 atoms, 5×5×5 k-mesh, bands at 6 k-points): 2.1 min on 16 vCPUs (Intel Xeon).", "Our DFT code, r²SCAN single point, 2 runs (7 atoms): 7 s (54 k-points) and 14 s (250 k-points) on 4 vCPUs (AMD EPYC).", "Our DFT code, r²SCAN single point with band energies, 4 runs (7 atoms): from 11 s (108 k-points, bands at 4 k-points) to 22 s (128 k-points, bands at 99 k-points) on 4 vCPUs, summing to 61 s.", "Our DFT code, HSE06 single point with band energies (7 atoms, 5×5×5 k-mesh, bands at 6 k-points): 60 s on 16 vCPUs (AMD EPYC).", "Our DFT code, r²SCAN DFPT Γ-point phonons, permittivity and Born charges with their ground state (7 atoms, 128 k-points, further k-points of its own for the field's response): 34 s on 16 vCPUs (AMD EPYC).", "pydefect, finite-size charge corrections, 14 runs: 2 to 3 s each on 4 vCPUs, summing to 34 s.", "Its runs, timed or not, include those on the perfect crystal, and the semilocal search for the defect's structures."]}}